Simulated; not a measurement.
{"formula": "YbP", "space_group": "Fm-3m", "property": "a calculation that gave no result", "of": "the elastic constants, and the bulk, shear and Young's moduli, in a hybrid", "method": {"name": "small strains in a hybrid, starting from the crystal as relaxed in B3LYP", "program": "dft", "in_general": "The crystal is strained slightly along each independent direction, in the hybrid that relaxed it and its own magnetic order. Each cell's atoms are relaxed on a coarse k-mesh, and r²SCAN's change of stress on a fine one corrects for that, except in a magnetic or correlated insulator, or where a strain nearly closes r²SCAN's gap. The moduli are Hill's means at 0 K. The DFT code relaxes the crystal and each strained cell's atoms, and gives the stresses. Our own scripts combine them and fit the constants."}, "notes": ["Its times may leave out other runs that it had begun."], "structure": {"cell": {"a": 5.649}, "sites": [["Yb", "4a", 0, 0, 0], ["P", "4b", 0.5, 0.5, 0.5]], "relaxed_in": "B3LYP", "starting_structure": "a calculated one from the Materials Project"}, "notes_on_the_results": {"notes": ["The electrons did not reach self-consistency."]}, "run_times": {"this_calculation": ["r²SCAN relaxation in a fixed cell for the elastic constants, 2 runs (4 atoms, 18×18×18 k-mesh, spin-polarised, 3 steps): 2.2 to 2.8 min each on 16 vCPUs (AMD EPYC).", "r²SCAN relaxation in a fixed cell for the elastic constants, with its SCF unconverged, 4 runs (4 atoms, 18×18×18 k-mesh, spin-polarised): 4.5 to 21 min each on 16 vCPUs, summing to 42 min.", "Together these used 12 vCPU-hours."]}}